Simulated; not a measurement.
{"formula": "NaPdNp2S4", "space_group": "Cmcm", "property": "Mössbauer parameters", "of": {"nucleus": "237Np"}, "method": {"name": "r²SCAN", "program": "dft", "known_error": "In our tests its isomer shifts missed 6 measured ones by 6 mm/s on average, of a range of 92."}, "notes": ["The parameters are for atoms at rest. They are calculated with harder PAW data than usual. Velocities are for the γ ray of 59.54 keV. The coupling is eQVzz, for the ground level's tabulated quadrupole moment Q of +3886 mb (Stone, IAEA, INDC(NDS)-0833, 2021).", "The isomer shift is against NpAl₂, from the density at the nucleus by a straight line that is fitted to the measured shifts of 6 sites. So few sites, of which only one is in a metal, make the known error itself unsure. The one of Np(VI) was missed by 16 mm/s when it was left out of the fit. We haven't compared this nucleus's calculated couplings with measured ones.", "Spin–orbit coupling is left out, which can move the gradients at and beside Np. In our tests it moved some heavy elements' by next to nothing, and Bi's in Bi₂Se₃ by over half.", "The gradients are those of the magnetic state, whose order, uneven filling of the orbitals or slight distortion can give a site a gradient or an asymmetry that the structure's symmetry forbids.", "The remaining notes are on the crystal's structure and ground state.", "A partly filled 5f shell has several states in r²SCAN, and a calculation can end in one that is up to 0.1 eV per atom above the lowest, with another gap and another ranking of the magnetic orders. In our tests, r²SCAN's volumes for metals with moments on uranium, plutonium or americium ran from 6% too small to 15% too large.", "The ground state's moments on neptunium are the spins alone, without the orbital moments that spin–orbit coupling brings. The real moments on neptunium, and their order, may be quite different, and in many such metals they vanish.", "DFT can miss strong correlation in the 5f bands of neptunium, so the real states at the Fermi level may be quite different.", "r²SCAN can give a metal moments that are too large, or that the real one lacks, and can choose the wrong order."], "values": {"sites": {"Np": {"isomer_shift_mm_per_s": 14, "quadrupole_coupling_mm_per_s": null}}}, "structure": {"cell": {"a": 4.016, "b": 13.215, "c": 13.818}, "sites": [["Na", "4c", 0, 0.1123, 0.25], ["Pd", "4c", 0, 0.8403, 0.25], ["Np", "8f", 0, 0.3665, 0.069], ["S", "4a", 0, 0, 0], ["S", "4c", 0, 0.448, 0.25], ["S", "8f", 0, 0.2712, 0.6089]], "relaxed_in": "r²SCAN", "starting_structure": "a calculated one from the Alexandria database"}, "ground_state": {"method": "r²SCAN", "program": "dft", "energy_above_hull_meV_per_atom": 56, "magnetic_order": "ferromagnetic"}, "notes_on_the_results": {"notes": ["At Np the calculation gives a quadrupole coupling eQVzz of +14.38 mm/s, from Vzz = +7.35 at 88° to its shortest bond (to S) and η = 0.35, with Vzz in 10²¹ V/m².", "No quadrupole coupling is given as a value, since the f shell may be partly filled, and this calculation can't be relied on for which of its orbitals are filled.", "No hyperfine field is given, since at Np it usually comes mostly from the 5f electrons' orbital moment, which needs spin–orbit coupling."]}, "run_times": {"this_property": ["r²SCAN single point with electric field gradients, 2 runs (16 atoms, spin-polarised, 800 eV cutoff): 14 min (240 k-points) and 27 min (576 k-points) on 32 vCPUs (Intel Xeon)."]}}